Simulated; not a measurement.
{"formula": "NpPu3S4", "space_group": "Pm-3m", "property": "band gap", "method": {"name": "HSE06, without phonons or spin–orbit coupling", "program": "dft", "known_error": "In our tests HSE06 left no gap in two magnets that are measured to have one of about 1 eV or more."}, "notes": ["The calculation keeps the crystal's symmetry, so it could miss a gap that needs orbitals or charges to order, or atoms to pair.", "The remaining notes are on the crystal's structure and ground state.", "A partly filled 5f shell has several states in r²SCAN, and a calculation can end in one that is up to 0.1 eV per atom above the lowest, with another gap and another ranking of the magnetic orders. In our tests, r²SCAN's volumes for metals with moments on uranium, plutonium or americium ran from 6% too small to 15% too large.", "The ground state's moments on neptunium and plutonium are the spins alone, without the orbital moments that spin–orbit coupling brings. The real moments on neptunium and plutonium, and their order, may be quite different, and in many such metals they vanish.", "DFT can miss strong correlation in the 5f bands of neptunium and plutonium, so the real states at the Fermi level may be quite different.", "r²SCAN can give a metal moments that are too large, or that the real one lacks, and can choose the wrong order."], "caution": "Some of these results are doubtful; see the notes after them.", "structure": {"cell": {"a": 5.67}, "sites": [["Np", "1a", 0, 0, 0], ["Pu", "3c", 0, 0.5, 0.5], ["S", "1b", 0.5, 0.5, 0.5], ["S", "3d", 0.5, 0, 0]], "relaxed_in": "r²SCAN", "starting_structure": "a calculated one from the Alexandria database"}, "values": {"band_gap_eV": 0.0}, "ground_state": {"method": "r²SCAN", "program": "dft", "energy_above_hull_meV_per_atom": 20, "band_gap_eV": 0.0, "band_gap_with_spin_orbit_eV": 0.0, "magnetic_order": "ferromagnetic"}, "notes_on_the_results": {"notes": ["Neither spin has a gap at the Fermi level in HSE06.", "HSE06's state is the lower of two that were found with the d or f orbitals filled differently, by 76 meV per atom."]}, "run_times": {"this_property": ["HSE06 single point with band energies, 2 runs (8 atoms, 108 k-points, bands at 6 k-points, spin-polarised): 7.5 to 18 min each on 16 vCPUs (Intel Xeon).", "PBEsol+U single point, 6 runs (8 atoms, 3×3×3 k-mesh, spin-polarised): 9 s to 3.2 min each on 4 vCPUs (Intel Xeon), summing to 7.3 min.", "PBEsol+U search for the lowest filling of the orbitals (8 atoms, 3×3×3 k-mesh, spin-polarised, light settings): 20 s on 4 vCPUs (Intel Xeon).", "HSE06 single point with band energies, with its SCF unconverged, 4 runs (8 atoms, 108 k-points, bands at 6 k-points, spin-polarised): 2.4 to 3.3 min each on 16 vCPUs (Intel Xeon), summing to 11 min.", "Together these used 10 vCPU-hours."]}}